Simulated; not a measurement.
{"formula": "CuNbO3", "space_group": "P2_1/c", "property": "phonon spectrum", "method": {"name": "harmonic phonons by finite displacements in r²SCAN", "program": "The DFT code for the forces and phonopy 4.13 for the interpolation, with our own scripts for the force constants and sums", "known_error": "In our tests of r²SCAN on insulators without moments, the highest optical frequency at Γ, without any longitudinal shift, was typically 1.3% from the measured one (91 crystals) and the entropy at 298 K 1.2% (62), with nine in ten within about 6 and 4%, but one soft polar mode was 30% too low."}, "notes": ["The force constants are from frozen waves at 8 distinct wavevectors, on a superlattice that is at least 10 Å across.", "The LO–TO splitting is from Born charges and ε∞ found by perturbation theory with r²SCAN.", "The sums over the modes are given whether or not the crystal survives to each temperature, and leave out anharmonicity and thermal expansion.", "An instability between the calculated wavevectors could be missed, as could a weak one to a uniform strain.", "The Debye temperature is that of a Debye spectrum with the same mean frequency, and can lie far from the usual one, which rests on the sound waves.", "The dispersion's lines are in the reciprocal axes of the conventional cell, and run from Γ up to the wave that doubles the primitive cell. A point with * is interpolated, which is least sure for the lowest branches, and can make a real mode imaginary. At ζ = 0 the longitudinal modes have their shift for that direction.", "Wavevectors q are in the reciprocal axes of the conventional cell.", "The remaining notes are on the crystal's structure and ground state.", "A real form can lie above another if it is made at high pressure or temperature. DFT can also misrank two forms, as r²SCAN puts rutile above anatase, and hcp Co above bcc.", "r²SCAN binds monovalent Cu in oxides too weakly against divalent Cu and the metal, by about 0.1 eV for each Cu atom in our test against measurement. So it makes Cu₂O unstable against CuO and Cu, though the real one is stable.", "r²SCAN puts Cu's and Ag's filled d levels too high, so such a compound's gap is typically 0.8 to 1.5 eV too narrow, and can close."], "caution": "The crystal's structure or ground state is in some doubt; see the notes after the results.", "values": {"has_imaginary_modes": false, "highest_frequency_cm-1": 806, "optical_frequencies_at_gamma_cm-1": [70, 72, 73, 77, 89, 89, 89, 90, 91, 91, 111, 128, 131, 136, 141, 184, 185, 206, 209, 213, 217, 221, 224, 247, 254, 255, 261, 273, 279, 281, 300, 314, 329, 360, 365, 376, 387, 419, 421, 433, 446, 450, 454, 464, 482, 497, 512, 516, 525, 553, 553, 586, 592, 653, 740, 769, 806], "frequencies_at_zone_boundary_cm-1": {"q = (0, 0, 1/2)": [49, 49, 54, 54, 78, 78, 84, 84, 91, 91, 100, 100, 117, 117, 129, 129, 162, 162, 191, 191, 194, 194, 216, 216, 228, 228, 232, 232, 263, 263, 273, 273, 285, 285, 345, 345, 361, 361, 378, 378, 429, 429, 434, 434, 465, 465, 480, 480, 507, 507, 520, 520, 585, 585, 620, 620, 718, 718, 790, 790], "q = (1/2, 0, 0)": [69, 70, 70, 74, 79, 79, 82, 85, 94, 100, 106, 107, 120, 124, 162, 178, 184, 194, 196, 200, 203, 208, 214, 216, 217, 232, 236, 238, 254, 257, 262, 270, 298, 321, 324, 339, 356, 358, 387, 402, 434, 436, 445, 448, 464, 465, 471, 485, 530, 539, 548, 555, 564, 582, 605, 609, 733, 755, 776, 778], "q = (1/2, 1/2, 0)": [69, 69, 72, 72, 78, 78, 83, 83, 98, 98, 102, 102, 115, 115, 125, 125, 133, 133, 218, 218, 223, 223, 233, 233, 238, 238, 249, 249, 262, 262, 294, 294, 306, 306, 311, 311, 364, 364, 388, 388, 431, 431, 444, 444, 454, 454, 458, 458, 494, 494, 511, 511, 559, 559, 641, 641, 712, 712, 777, 777], "q = (0, 1/2, 0)": [69, 69, 74, 74, 77, 77, 90, 90, 101, 101, 103, 103, 129, 129, 177, 177, 194, 194, 204, 204, 213, 213, 226, 226, 230, 230, 240, 240, 263, 263, 276, 276, 277, 277, 321, 321, 368, 368, 374, 374, 433, 433, 460, 460, 466, 466, 476, 476, 527, 527, 528, 528, 559, 559, 616, 616, 701, 701, 778, 778], "q = (1/2, 1/2, 1/2)": [71, 71, 76, 76, 82, 82, 85, 85, 96, 96, 104, 104, 113, 113, 123, 123, 181, 181, 187, 187, 218, 218, 222, 222, 245, 245, 246, 246, 273, 273, 274, 274, 309, 309, 315, 315, 368, 368, 374, 374, 435, 435, 443, 443, 458, 458, 463, 463, 496, 496, 506, 506, 612, 612, 623, 623, 741, 741, 746, 746], "q = (1/2, 0, 1/2)": [72, 72, 75, 75, 77, 77, 83, 83, 92, 92, 99, 99, 156, 156, 167, 167, 184, 184, 204, 204, 211, 211, 217, 217, 220, 220, 225, 225, 232, 232, 258, 258, 303, 303, 339, 339, 375, 375, 380, 380, 439, 439, 451, 451, 457, 457, 485, 485, 541, 541, 557, 557, 594, 594, 599, 599, 742, 742, 776, 776], "q = (0, 1/2, 1/2)": [74, 74, 74, 74, 84, 84, 87, 87, 108, 108, 111, 111, 168, 168, 176, 176, 182, 182, 191, 191, 215, 215, 222, 222, 228, 228, 232, 232, 254, 254, 259, 259, 306, 306, 310, 310, 363, 363, 374, 374, 439, 439, 458, 458, 468, 468, 477, 477, 529, 529, 529, 529, 586, 586, 612, 612, 737, 737, 746, 746]}, "dispersion_cm-1": {"(ζ, 0, 0)": {"ζ = 0": [0, 0, 0, 70, 72, 73, 77, 89, 89, 89, 90, 91, 92, 111, 128, 131, 138, 141, 184, 185, 209, 213, 217, 220, 224, 247, 254, 255, 261, 272, 279, 281, 295, 307, 314, 329, 360, 365, 387, 393, 421, 433, 440, 446, 450, 464, 482, 489, 497, 512, 525, 553, 553, 586, 592, 653, 710, 740, 771, 806], "ζ = 1/4*": [46, 49, 72, 74, 77, 80, 83, 86, 90, 93, 94, 101, 104, 127, 131, 143, 148, 163, 192, 194, 206, 211, 219, 225, 231, 235, 240, 249, 259, 267, 272, 286, 299, 304, 319, 335, 356, 364, 386, 398, 427, 429, 443, 444, 463, 475, 481, 484, 511, 532, 535, 549, 554, 579, 588, 644, 719, 750, 765, 800], "ζ = 1/2": [69, 70, 70, 74, 79, 79, 82, 85, 94, 100, 106, 107, 120, 124, 162, 178, 184, 194, 196, 200, 203, 208, 214, 216, 217, 232, 236, 238, 254, 257, 262, 270, 298, 321, 324, 339, 356, 358, 387, 402, 434, 436, 445, 448, 464, 465, 471, 485, 530, 539, 548, 555, 564, 582, 605, 609, 733, 755, 776, 778]}, "(0, ζ, 0)": {"ζ = 0": [0, 0, 0, 70, 72, 75, 77, 89, 89, 90, 91, 91, 91, 111, 131, 136, 138, 141, 184, 204, 206, 213, 217, 221, 224, 232, 247, 254, 260, 261, 273, 279, 281, 300, 314, 360, 365, 376, 387, 403, 419, 421, 445, 450, 454, 460, 464, 482, 497, 512, 516, 553, 553, 573, 592, 639, 653, 759, 769, 806], "ζ = 1/4*": [39, 55, 71, 76, 78, 81, 85, 86, 91, 94, 95, 106, 116, 123, 138, 139, 152, 168, 194, 210, 214, 220, 227, 228, 233, 239, 244, 249, 254, 262, 262, 276, 280, 296, 307, 353, 363, 377, 378, 387, 421, 437, 441, 458, 461, 467, 468, 476, 509, 514, 530, 552, 557, 567, 585, 646, 656, 749, 763, 798], "ζ = 1/2": [69, 69, 74, 74, 77, 77, 90, 90, 101, 101, 103, 103, 129, 129, 177, 177, 194, 194, 204, 204, 213, 213, 226, 226, 230, 230, 240, 240, 263, 263, 276, 276, 277, 277, 321, 321, 368, 368, 374, 374, 433, 433, 460, 460, 466, 466, 476, 476, 527, 527, 528, 528, 559, 559, 616, 616, 701, 701, 778, 778]}, "(0, 0, ζ)": {"ζ = 0": [0, 0, 0, 70, 72, 73, 77, 89, 89, 89, 90, 91, 105, 111, 128, 131, 136, 141, 184, 185, 207, 209, 213, 217, 224, 247, 254, 255, 261, 267, 274, 279, 281, 300, 314, 329, 360, 365, 387, 409, 421, 429, 433, 446, 450, 464, 480, 482, 497, 512, 518, 525, 553, 586, 592, 653, 686, 740, 776, 806], "ζ = 1/4*": [27, 31, 57, 66, 74, 75, 78, 87, 89, 90, 94, 95, 105, 115, 125, 133, 136, 163, 185, 187, 200, 209, 212, 216, 221, 242, 244, 244, 262, 267, 272, 273, 283, 292, 328, 337, 360, 366, 386, 388, 427, 431, 433, 437, 459, 465, 480, 482, 502, 510, 517, 524, 573, 586, 594, 645, 697, 734, 779, 802], "ζ = 1/2": [49, 49, 54, 54, 78, 78, 84, 84, 91, 91, 100, 100, 117, 117, 129, 129, 162, 162, 191, 191, 194, 194, 216, 216, 228, 228, 232, 232, 263, 263, 273, 273, 285, 285, 345, 345, 361, 361, 378, 378, 429, 429, 434, 434, 465, 465, 480, 480, 507, 507, 520, 520, 585, 585, 620, 620, 718, 718, 790, 790]}}, "density_of_states": {"bin_width_cm-1": 50, "percent_of_modes": [1, 17, 9, 6, 15, 9, 4, 7, 6, 8, 6, 4, 3, 0, 3, 4, 0]}, "mean_frequency_cm-1": 317, "mean_frequency_by_element_cm-1": {"Cu": 123, "Nb": 225, "O": 412}, "debye_temperature_of_the_mean_frequency_K": 608, "widest_gap_cm-1": 0, "zero_point_energy_meV_per_atom": 58.9, "vibrational_free_energy_meV_per_atom": {"50 K": 59, "100 K": 56, "200 K": 45, "298 K": 25, "600 K": -73, "1000 K": -260}, "vibrational_entropy_J_per_K_mol_atoms": {"50 K": 2.1, "100 K": 6.7, "200 K": 15.7, "298 K": 23.0, "600 K": 38.4, "1000 K": 50.6}, "isochoric_heat_capacity_J_per_K_mol_atoms": {"50 K": 4.2, "100 K": 9.5, "200 K": 16.5, "298 K": 20.0, "600 K": 23.4, "1000 K": 24.4}, "isochoric_specific_heat_at_298_K_J_per_g_K": 0.488, "mean_on_site_force_constant_N_per_m": {"Cu": 84, "Nb": 390, "O": 190}, "rms_displacement_along_one_axis_at_298_K_Å": {"Cu": 0.117, "Nb": 0.069, "O": 0.087}, "rms_displacement_along_one_axis_at_0_K_Å": {"Cu": 0.052, "Nb": 0.034, "O": 0.058}, "rms_displacement_by_axis_at_298_K_Å": {"Cu": {"a": 0.127, "b": 0.113, "c": 0.116}, "Nb": {"a": 0.067, "b": 0.07, "c": 0.069}, "O": {"a": 0.088, "b": 0.085, "c": 0.089}}}, "structure": {"cell": {"a": 5.65, "b": 5.115, "c": 7.685, "beta": 95.35}, "sites": [["Cu", "4e", 0.2403, 0.2303, 0.0025], ["Nb", "4e", 0.2584, 0.732, 0.2815], ["O", "4e", 0.0527, 0.0646, 0.8079], ["O", "4e", 0.247, 0.6215, 0.0056], ["O", "4e", 0.437, 0.0549, 0.1917]], "relaxed_in": "r²SCAN", "starting_structure": "a measured one from the Crystallography Open Database"}, "ground_state": {"method": "r²SCAN", "program": "dft", "energy_above_hull_meV_per_atom": 73, "magnetic_order": "none"}, "notes_on_the_results": {"notes": ["The optical frequencies at Γ are without the shift of the longitudinal modes, which takes none above the highest.", "The zone's boundary is listed only where a wave doubles the cell. The softest mode there has 51% of its kinetic energy on Nb, 31% on Cu and 17% on O, and moves the atoms mostly along b.", "The spectrum has no gap wider than 6 cm⁻¹.", "The remaining notes are on the crystal's structure and ground state.", "The crystal's relaxation began in space group Pc with 20 atoms in the primitive cell, and ended within 0.03 Å of the higher symmetry of space group P2_1/c.", "Another structure of this formula, a measured one (COD 1530352) in space group C2/m, lies 41 meV per atom below the crystal."]}, "run_times": {"this_property": ["r²SCAN single point, 139 runs: from 22 s (20 atoms, 256 k-points) to 1.9 min (40 atoms, 128 k-points) on 16 vCPUs (AMD EPYC), summing to 2.8 h.", "r²SCAN DFPT permittivity and Born charges with their ground state (20 atoms, 96 k-points, further k-points of its own for the field's response): 64 s on 16 vCPUs (AMD EPYC).", "phonopy, phonon spectrum and thermal properties from given force constants (20 atoms): 15 s on 4 vCPUs (Intel Xeon).", "phonopy, phonon density of states from given force constants (20 atoms): 5 s on 4 vCPUs (Intel Xeon).", "phonopy, phonon dispersion from given force constants (20 atoms): 1 s on 4 vCPUs (Intel Xeon).", "Together these used 45 vCPU-hours."]}}